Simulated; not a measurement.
{"formula": "Sn5(PO4)6", "space_group": "R-3", "property": "spin–orbit splittings at the band edges", "method": {"name": "r²SCAN with spin–orbit coupling", "program": "dft", "known_error": "In our tests on 11 semiconductors with no atom heavier than tellurium, r²SCAN's split-off energies were typically 5% under the measured ones (in Carrier and Wei, arXiv:cond-mat/0403409), while its gaps are usually too narrow, and its spin splittings have had only one test against measurement (Sakano et al., arXiv:1205.3005)."}, "notes": ["The bands, and so the gap, were made self-consistent with spin–orbit coupling, with no atom moved.", "The crystal has an inversion, which with time reversal keeps every level twofold, so no band's spins are split.", "Coordinates of k are in the reciprocal axes of the conventional cell.", "The remaining notes are on the crystal's structure and ground state.", "The gap in r²SCAN is typically 20 to 30% too narrow, by our tests."], "structure": {"cell": {"a": 8.372, "c": 23.196}, "sites": [["Sn", "3a", 0, 0, 0], ["Sn", "6c", 0, 0, 0.1482], ["Sn", "6c", 0, 0, 0.3499], ["P", "18f", 0.0015, 0.2896, 0.7487], ["O", "18f", 0.0082, 0.8012, 0.1935], ["O", "18f", 0.0318, 0.1978, 0.0884], ["O", "18f", 0.0825, 0.225, 0.3999], ["O", "18f", 0.0874, 0.2294, 0.7008]], "relaxed_in": "r²SCAN", "starting_structure": "a guess, made by putting other elements into another crystal's structure, and relaxing or resizing it with learned potentials"}, "values": {"r²SCAN_gap_without_the_coupling_eV": 4.4, "r²SCAN_gap_with_the_coupling_eV": 4.4, "valence_top_at": "zone-boundary point k = (0, 0, 1.5)", "conduction_bottom_at": "Γ", "valence_spin_splitting_meV": 0, "valence_spin_splitting_coefficient_α_eV_Å": 0, "conduction_spin_splitting_meV": 0, "conduction_spin_splitting_coefficient_α_eV_Å": 0}, "ground_state": {"method": "r²SCAN", "program": "dft", "energy_above_hull_meV_per_atom": 0, "magnetic_order": "none"}, "notes_on_the_results": {"notes": ["Without the coupling, neither edge is a threefold level that lies clear of the other bands, so no split-off energy is given."]}, "run_times": {"this_property": ["r²SCAN+SOC single point with band energies (35 atoms, 25 k-points, with a search for the band edges over many further k-points): 30 s on 16 vCPUs (AMD EPYC)."]}}